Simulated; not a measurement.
{"series": "Rh(EtCp)(chd)* + O* → Rh(cyclo[CH2CHCHCHCHCH])(EtCp)* + OH* (EtCp is ethylcyclopentadienyl, C7H9) (chd is 1,3-cyclohexadiene, C6H8) on Rh(211)", "what_changes": "the layer that covers the face", "about": "These values are gathered from the members' own records, and the series may have further members that aren't given here. A pair of members is compared in the methods that have both. The methods disagree on it if two put it in opposite orders, each by more than any stated margin, and it's otherwise too close to tell if one is within that margin. Signs are counted likewise. A percentage is null where the mean size is within the margin. Agreement between methods doesn't show that they're right.", "quantities": [{"quantity": "the top above the reactants, in eV", "methods_and_checks": ["Plane-wave PAW DFT. rev-vdW-DF2 made the structures and vibrations, from starts that learned potentials proposed, and r²SCAN+rVV10, optB88-vdW and RPBE are single points on those structures. optB88-vdW is close kin to rev-vdW-DF2, so their agreement shows little. RPBE has no dispersion, so it binds large fragments too weakly, to the slab and to each other. A star marks what is adsorbed. Energies are electronic, with no zero-point energy unless they say so. PET-MAD ran with D3 dispersion. A covered cell keeps its whole layer, and no barrier to getting through that is counted. Against 15 barriers of small molecules on Ru, Rh, Ir and NiAl, derived from measurements (three are those of functionals that match molecular beams, one of them RPBE), the mean absolute error was 0.41 eV (46% of the mean size) in rev-vdW-DF2, 0.50 (55%) in r²SCAN+rVV10, 0.35 (39%) in optB88-vdW and 0.16 (18%) in RPBE. On average rev-vdW-DF2 put the 7 from the gas 0.56 eV (77%) too low, the 5 splittings on the surface 0.29 eV (31%) too low and the 3 recombinations 0.28 eV (22%) too high. In rev-vdW-DF2, 29 differences between them of over 0.2 eV (0.87 on average) were 58% off, and 86% had the right sign. So rev-vdW-DF2 missed our pass mark (0.2 eV and 25%, with differences under 50% off and 85% right in sign). RPBE met it. Trends between faces are barely tested. No measured case had a halogen, a precursor or a large ligand, or was on Mo or a silicide. That check is of clean faces. Among spectators only two values were checked, water's binding among O on Ru and CO's barrier to burning among O on Rh (with 0.44 of a layer, against the measured 0.5), and the mean absolute error was 0.18 eV (20% of the mean size) in rev-vdW-DF2, 0.33 (37%) in r²SCAN+rVV10, 0.18 (21%) in optB88-vdW and 0.27 (30%) in RPBE. These are too few for a pass."], "members": [{"member": "none", "rev-vdW-DF2": 1.76, "r²SCAN+rVV10": 1.9, "optB88-vdW": 1.64, "RPBE": 1.43}, {"member": "O*, 14 in the cell, or 7.9 a nm²", "note": "Its own record lists doubts. ", "rev-vdW-DF2": 0.48, "r²SCAN+rVV10": 0.57, "optB88-vdW": 0.52, "RPBE": 0.61}], "agreement": {"margin": 0.05, "all methods but RPBE": {"on_each_member's_sign": {"agree": 2, "disagree": 0}, "on_each_pair's_order": {"agree": 1, "disagree": 0}}, "all methods": {"on_each_member's_sign": {"agree": 2, "disagree": 0}, "on_each_pair's_order": {"agree": 1, "disagree": 0}}, "r²SCAN+rVV10 against rev-vdW-DF2": {"on_each_member's_sign": {"agree": 2, "disagree": 0}, "on_each_pair's_order": {"agree": 1, "disagree": 0}, "mean_difference": 0.115, "mean_absolute_difference_as_percent_of_the_mean_size": 10.3, "mean_absolute_difference_in_changes_between_members_as_percent_of_their_mean_size": 3.9}, "optB88-vdW against rev-vdW-DF2": {"on_each_member's_sign": {"agree": 2, "disagree": 0}, "on_each_pair's_order": {"agree": 1, "disagree": 0}, "mean_difference": -0.04, "mean_absolute_difference_as_percent_of_the_mean_size": 7.1, "mean_absolute_difference_in_changes_between_members_as_percent_of_their_mean_size": 12.5}, "RPBE against rev-vdW-DF2": {"on_each_member's_sign": {"agree": 2, "disagree": 0}, "on_each_pair's_order": {"agree": 1, "disagree": 0}, "mean_difference": -0.1, "mean_absolute_difference_as_percent_of_the_mean_size": 20.5, "mean_absolute_difference_in_changes_between_members_as_percent_of_their_mean_size": 35.9}}}]}